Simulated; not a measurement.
{"formula": "Pt2As", "space_group": "P6_3/mmc", "property": "relaxed structure and formation energy", "method": {"name": "r²SCAN", "program": "our DFT code", "known_error": "On compounds other than oxides and halides in our tests, it missed measured formation enthalpies by 0.06 eV per atom and volumes by 1.6% on average. Its competing phases and elements may have used any of our builds. Put on one zero, their energies agreed within 0.13 meV per atom in nine of ten, but about one magnetic run in fifty ended in another state."}, "notes": ["A learned potential took the relaxation's first steps, and DFT finished it. No distortion of lower symmetry was looked for, except any that an order of spins or orbitals brings, so the crystal may be unstable against one.", "The values with spin–orbit coupling rest on a further run, with no atom moved. All the others leave it out. In our tests on six compounds, our DFT code and VASP differed by 0.01 eV per atom on average in the coupling's effect on the formation energy.", "The hull is built from a list of measured and predicted phases of these elements, in the same method. Most of those were relaxed by a learned potential and then loosely by DFT, which in a few left the potential's cell as it was.", "In our tests the cohesive energies of 22 transition metals missed by 0.4 eV per atom on average, and a compound carries its elements' errors in proportion.", "The states at the Fermi level are averaged over about 0.1 eV.", "The formation energy is relative to fcc Pt and black As (not its usual form)."], "values": {"formation_energy_eV_per_atom": -0.281, "energy_above_hull_meV_per_atom": 29, "cohesive_energy_eV_per_atom": 5.02, "band_gap_eV": 0.0, "states_at_fermi_level_per_eV_per_atom": 0.31, "unenhanced_sommerfeld_coefficient_mJ_per_K2_per_mol_of_atoms": 0.73, "density_g_per_cm3": 15.09, "volume_Å3_per_atom": 17.06, "magnetic_order": "none", "formation_energy_with_spin_orbit_eV_per_atom": -0.246, "band_gap_with_spin_orbit_eV": 0.0, "states_at_fermi_level_with_spin_orbit_per_eV_per_atom": 0.33, "dimensions_of_bonding": 3, "is_polar": false, "nearest_neighbours_Å": {"Pt–As": 2.5}, "neighbours": {"Pt": "3 As at 2.50 Å and 4 Pt (3 at 2.74 and 1 at 2.76 Å)", "As": "6 Pt at 2.50 Å [distorted AsPt₆ trigonal prism]"}, "lowest_mixture_of_other_formulas": [{"formula": "Pt5As2", "space_group": "C2/c", "share_of_atoms": 0.875, "formation_energy_eV_per_atom": -0.269, "structure_is_by_analogy": true}, {"formula": "PtAs2", "space_group": "Pa-3", "share_of_atoms": 0.125, "formation_energy_eV_per_atom": -0.592, "structure_is_from": "the Materials Project"}], "energy_above_that_mixture_meV_per_atom": 29}, "structure": {"cell": {"a": 3.608, "c": 9.078}, "sites": [["Pt", "4f", "1/3", "2/3", 0.0978], ["As", "2b", 0, 0, 0.25]], "relaxed_in": "r²SCAN", "before_relaxation": {"source": "a calculated one from the Alexandria database", "space_group": "P6_3/mmc", "cell": {"a": 3.647, "c": 9.135}, "sites": [["Pt", "4f", "1/3", "2/3", 0.0974], ["As", "2b", 0, 0, 0.25]]}}, "notes_on_the_results": {"notes": ["Through its 3 As, Pt shares a face with 1 Pt, and corners with 12 Pt (Pt–As–Pt 92 to 131°).", "Learned potentials relaxed some other structures of this formula and put them higher, and DFT didn't calculate them. The nearest are in space groups Cmc2_1 and P-62m, and are estimated to lie about 80 and 170 meV per atom higher.", "The relaxed crystal is itself among the listed phases, one from Alexandria.", "No lower state came from starting with parallel spins."]}, "run_times": {"relaxation_and_ground_state": ["The learned potential PET-MAD, first guess at the structure, which DFT may not use (6 atoms): 15 s on 4 vCPUs (AMD EPYC).", "Our DFT code, r²SCAN single point, 5 runs (6 atoms): from 6 s (147 k-points, spin-polarised) to 9 s (1,176 k-points) on 4 vCPUs, summing to 36 s.", "Our DFT code, r²SCAN relaxation (6 atoms, 484 k-points, 6 steps): 7 s on 4 vCPUs (Intel Xeon 6975P-C).", "Our DFT code, r²SCAN single point with band energies (6 atoms, 605 k-points, bands at 185 k-points): 14 s on 4 vCPUs (Intel Xeon 6975P-C).", "Our DFT code, r²SCAN single point with density of states (6 atoms, 256 k-points, 2,048-point k-mesh for the density of states): 13 s on 4 vCPUs (AMD EPYC).", "Our DFT code, r²SCAN+SOC single point with density of states (6 atoms, 256 k-points, 2,048-point k-mesh for the density of states): 40 s on 4 vCPUs (AMD EPYC).", "Together these used 8.3 vCPU-minutes."]}}